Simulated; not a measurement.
{"formula": "Ba3Rh2RuO9", "space_group": "R3m", "property": "surface energy and work function", "of": {"face": "(1 0 -1 1)", "terminations": ["Ba, with O at 0.15 Å, 2 O at 0.32 Å and Rh at 0.80 Å beneath it as cut", "BaO, with Ba at 1.05 Å, O at 1.19 Å, 2 O at 1.38 Å and Ru at 1.85 Å beneath it as cut"]}, "method": {"name": "r²SCAN on a slab", "program": "dft", "known_error": "In our r²SCAN tests on four faces of Fe and Ni, work functions were 0.25 to 1.0 eV too low, and Fe's mean surface energy matched measurement; other magnets' are untested."}, "notes": ["The slab was started in the crystal's magnetic order, and no other was tried at the face.", "The surface stress is rough: in our test on one face of a metal, it went from 0.8 to 1.9 N/m with the mesh and the thickness.", "The moments are sizes, for each element's outermost atoms, however deep those lie. Each is within a sphere whose radius is about 0.4 of its atom's shortest bond, so a change in that bond at the face changes the value by that alone.", "The cut breaks 28.1 Ba–O (2.86 to 2.99 Å) and 2.3 Rh–O (2.03 Å) bonds per nm², for the two new faces together.", "The slab's two sides differ, so its energy and stress are their means, and any pair of numbers is in the order of the terminations.", "The slab is bare and stoichiometric. A learned potential (PET-OMat) chose its cut and starting positions, from which r²SCAN relaxed it, with its middle held. A reconstruction may have been missed, and no other thickness was tried.", "The remaining notes are on the crystal's structure and ground state.", "r²SCAN can choose the wrong magnetic order, or give one to a crystal that really has none."], "caution": "The crystal's structure or ground state is in some doubt; see the notes after the results.", "values": {"mean_surface_energy_J_per_m2": 0.83, "work_function_eV": [3.89, 2.59], "mean_tensile_surface_stress_averaged_over_directions_N_per_m": 0.4, "outer_atoms_move_out_from_slab_middle_A": [{"Ba": -0.2}, {"O": -0.16, "Ba": -0.32}], "moment_within_spheres_of_topmost_atoms_μB": [{"Ru": 1.23}, {"Ru": 1.25}], "their_moment_within_spheres_in_the_crystal_μB": [{"Ru": 1.28}, {"Ru": 1.28}]}, "structure": {"cell": {"a": 5.762, "c": 21.682}, "sites": [["Ba", "3a", 0, 0, 0], ["Ba", "3a", 0, 0, 0.2146], ["Ba", "3a", 0, 0, 0.4362], ["Rh", "3a", 0, 0, 0.7189], ["Rh", "3a", 0, 0, 0.835], ["Ru", "3a", 0, 0, 0.6018], ["O", "9b", 0.1567, 0.8433, 0.7776], ["O", "9b", 0.1636, 0.8364, 0.5535], ["O", "9b", 0.1779, 0.8221, 0.3258]], "relaxed_in": "r²SCAN", "starting_structure": "a guess, made by putting other elements into another crystal's structure, and relaxing or resizing it with learned potentials", "slab": {"atoms": 45, "thickness_A": 14.6, "surface_cell": {"a": 5.76, "b": 7.96, "gamma": 111.2}}}, "ground_state": {"method": "r²SCAN", "program": "dft", "energy_above_hull_meV_per_atom": 0, "magnetic_order": "ferromagnetic", "kind_of_order_is_decided_in_this_method": false}, "notes_on_the_results": {"notes": ["Another cut of this face gives 0.85 J/m², as the mean of its two sides.", "The remaining notes are on the crystal's structure and ground state.", "The magnetic order is undecided, since the lowest states are too close to rank with confidence.", "The Ru ions lie on a symmetry axis and, by a rough count from the net moment, may have their d level partly filled, and no run started from a Jahn–Teller distortion that alternates from ion to ion. So r²SCAN could have missed a gap that needs such a distortion, or an order of the orbitals or charges.", "Without a U, the gap in r²SCAN of a compound with moments on an open d shell can be several times too narrow.", "The ground state leaves out spin–orbit coupling, which is strong on Ru, and can change or remove the moments, and with them the order and any gap."]}, "run_times": {"this_property": ["The learned potential PET-OMat, first guess at the structure, which DFT may not use (15 atoms): 16 s on 4 vCPUs (Intel Xeon).", "The learned potential PET-OMat, screening and relaxations of candidate slabs, 4 runs: from 2.3 min (at most 96 atoms, 1 face) to 8.0 min (at most 96 atoms, 12 faces) on 16 vCPUs (AMD EPYC), summing to 16 min.", "r²SCAN relaxation in a fixed cell, 6 runs (spin-polarised, cell with vacuum): from 2.6 min (45 atoms, 49 k-points, 6 steps) to 14 min (60 atoms, 28 k-points, 13 steps) on 16 vCPUs (AMD EPYC), summing to 32 min.", "r²SCAN single point, 9 runs (spin-polarised): from 3.0 min (45 atoms, 70 k-points, cell with vacuum) to 15 min (60 atoms, 60 k-points, cell with vacuum) on 16 vCPUs (AMD EPYC), summing to 50 min.", "Together these used 26 vCPU-hours.", "These runs were for 6 cuts of its faces together."]}}